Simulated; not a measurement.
{"formula": "ThO2", "space_group": "Fm-3m", "property": "dielectric response", "method": {"name": "r²SCAN perturbation theory, at 0 K", "program": "dft", "known_error": "In our tests against measurements, in r²SCAN, electronic permittivities of main-group and closed-shell compounds were typically 4% too high (65 crystals), and static ones from 20 to 40 were 16% off (20, mostly measured at room temperature)."}, "notes": ["The indices and the reflectance, at normal incidence, hold well below the gap and above the vibrations, and the polarisability is by Clausius and Mossotti's relation.", "The listed frequencies are harmonic, at Γ and transverse, with each degenerate set given once. Stability away from Γ wasn't calculated.", "The values leave out spin–orbit coupling.", "The remaining notes are on the crystal's structure and ground state.", "The gap in r²SCAN is typically 20 to 30% too narrow, by our tests."], "values": {"static_permittivity": 20.6, "electronic_permittivity": 4.51, "ionic_permittivity": 16.1, "refractive_index": 2.12, "principal_refractive_indices": [2.123, 2.123, 2.123], "birefringence": 0.0, "reflectance_below_the_gap": 0.129, "electronic_polarisability_Å3_per_formula_unit": 5.66, "static_permittivity_tensor": [[20.6, 0, 0], [0, 20.6, 0], [0, 0, 20.6]], "electronic_permittivity_tensor": [[4.51, 0, 0], [0, 4.51, 0], [0, 0, 4.51]], "born_charges_e": [{"site": "Th", "mean": 5.41}, {"site": "O", "mean": -2.71}], "infrared_active_frequencies_cm-1": [270], "permittivity_that_each_adds": [16.1], "other_optical_frequencies_cm-1": [450], "highest_polar_longitudinal_frequency_cm-1": 576}, "measured": ["The measured highest Raman-active phonon that isn't an LO mode is 466 cm⁻¹, by Raman spectroscopy, on a single crystal (Pek et al., arXiv:2412.12329, 2024).", "The measured static permittivity is 20.4, through the Lyddane–Sachs–Teller relation, at room temperature, by infrared ellipsometry, on a single crystal (Knight et al., Journal of Applied Physics, 2020).", "The measured refractive index is 2.105, for light of 589 nm (quoted by Peterson and Curtis, ORNL-4603, 1970).", "A measured frequency includes anharmonicity, which a harmonic one leaves out, and a mode that the measurement doesn't see can lie higher.", "A static permittivity can change greatly with temperature where a phonon is soft.", "An index that is measured with visible or near-infrared light lies above its long-wavelength limit, and the more so the nearer the light is to the gap.", "Measured: electronic permittivity 4.3 (square of refractive index above lattice frequencies).", "Measured: electronic permittivity 4.7 (295 K, infrared ellipsometry).", "Measured: refractive index 2.18 (fluorite, single crystal, at 390 nm, 300 K, spectroscopic ellipsometry).", "Measured: refractive index 2.2 (thorianite, fluorite type, at 589 nm, natural mineral, index varies).", "Measured: refractive index 2.17 (at 589 nm).", "Measured: static permittivity 18.9 (298 K, at 300 kHz).", "Measured: static permittivity 18.9 (298 K).", "Measured: static permittivity 18.9 (low-frequency dielectric measurement).", "Measured: zone-centre LO phonon 568 cm⁻¹ (fluorite)."], "structure": {"cell": {"a": 5.602}, "sites": [["Th", "4a", 0, 0, 0], ["O", "8c", 0.25, 0.25, 0.25]], "relaxed_in": "r²SCAN", "starting_structure": "a measured one from the Crystallography Open Database"}, "ground_state": {"method": "r²SCAN", "program": "dft", "energy_above_hull_meV_per_atom": 0, "magnetic_order": "none"}, "notes_on_the_results": {"notes": ["The ions' part of the static permittivity comes from the vibration at 270 cm⁻¹, whose kinetic energy is 88% O and 12% Th.", "The lowest optical vibration's kinetic energy is 88% O and 12% Th, and the highest one's 100% O.", "The structure's symmetry forbids piezoelectricity."]}, "run_times": {"this_property": ["r²SCAN DFPT Γ-point phonons, permittivity and Born charges with their ground state (3 atoms, 6×6×6 k-mesh, further k-points of its own for the field's response): 11 s on 4 vCPUs (AMD EPYC)."]}}